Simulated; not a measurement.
{"material": "amorphous Si₇₃Ca₂₇ oxynitride with 59% N", "family": "silicate glasses and oxynitrides", "design": {"base": "Si", "second": "Ca", "second_percent": 27, "third": null, "third_percent": 0, "fourth": null, "fourth_percent": 0, "nitrogen": 59}, "nominal_atomic_percent": {"Ca": 11.56, "N": 33.74, "O": 23.45, "Si": 31.25}, "method": "One cell of this glass, which learned potentials quenched from the melt and DFT then relaxed. One cell's values scatter about the glass's. Springs kept the hot anions from pairing. So fast a quench leaves more disorder than a real glass has, and the composition may really crystallise or unmix. VASP then calculated the cells in r²SCAN+rVV10 at one k-point, without spin. A cell counts as relaxed if no force is over 0.15 eV/Å. A learned potential proposes how the ions follow a strain or a field, and directions in which it slides are pinned. That can leave one cell's modulus a fifth too high. The moduli are Voigt's averages, an upper bound. Neighbours are counted within 1.32 times the cation's usual distance to its three nearest anions, and their means are over the cations. The mean bond length averages each kind of bond's median. The formation energy is from the elements' crystals and molecules, whose runs had their own cutoff and k-meshes, with no correction. The electrons' responses are plain r²SCAN's. The spectrum is of independent electrons on a finer mesh, with the empty bands raised by HSE06's shift. Tauc's line is fitted where α is 30,000 to 200,000 per cm, and no gap is given where it ends well below the cells' lowest transitions. The index is at 633 nm, from ε∞ in a finite field, with that spectrum's dispersion.", "check_against_measurements": {"summary": "Against measurements on dense films and bulk glasses of oxides and oxynitrides, this method's mean error, and its root-mean-square error in a change, were: density 1% low and 5% (45 cases); Young's modulus 18% low and 21% (29 cases); index 1% high and 3% (34 cases); dielectric constant κ 3% low and 37% (76 cases); Tauc gap 13% low and 23% (31 cases, and 1 with no value). Over amorphous materials of all sorts, they were 1% high and 2% for 50 bond lengths, and 1% high and 13% for 53 coordination numbers. No formation energy or thermal conductivity was compared.", "properties": {"density": {"bar": "met", "least_change_taken_as_resolved": "12%"}, "Young's modulus": {"bar": "missed, with an error in a change of 21% (23% among films), against a bar of 11% and 64% for predicting no change", "least_change_taken_as_resolved": "26%"}, "refractive index": {"bar": "missed, with an error in a change of 4.1% among films, against a bar of 3.5% and 19% for predicting no change", "least_change_taken_as_resolved": "7%"}, "dielectric constant κ": {"bar": "missed, with an error in a change of 37% (45% among films), against a bar of 15% and 90% for predicting no change", "least_change_taken_as_resolved": "45%"}, "Tauc gap": {"bar": "missed, with an error in a change of 23%, against a bar of 9% and 39% for predicting no change", "least_change_taken_as_resolved": "26%"}, "mean bond length": {"bar": "missed, with an error in a change of 2.7% among films, against a bar of 2% and 22% for predicting no change", "least_change_taken_as_resolved": "4%"}, "mean coordination number": {"bar": "missed, with an error in a change of 13% (15% among films), against a bar of 10% and 69% for predicting no change", "least_change_taken_as_resolved": "17%"}}}, "atoms_in_the_cell": {"Ca": 11, "N": 34, "O": 24, "Si": 32}, "density_g_per_cm3": 2.888, "youngs_modulus_gpa": 126.389, "mean_coordination": 4.465, "mean_bond_length_angstrom": 1.967, "formation_energy_ev_per_atom": -1.969, "bulk_modulus_gpa": 103.864, "shear_modulus_gpa": 48.716, "failures": [], "structure_from_the_learned_potential": {"cubic_cell_side_angstrom": 10.824, "positions_angstrom": {"Ca": [[8.977, 7.572, 1.691], [0.34, 1.019, 5.545], [0.847, 6.815, 9.947], [2.745, 8.518, 5.186], [1.99, 0.424, 8.349], [8.221, 0.48, 7.916], [5.067, 5.921, 3.645], [0.322, 10.126, 2.465], [9.092, 4.749, 4.607], [7.51, 10.67, 0.703], [1.672, 4.982, 6.36]], "N": [[3.148, 7.134, 3.273], [6.758, 1.506, 10.017], [2.669, 4.484, 10.191], [4.162, 0.33, 0.616], [7.126, 7.514, 7.377], [4.135, 1.465, 8.782], [4.482, 7.854, 0.692], [6.975, 6.894, 10.135], [7.425, 9.688, 4.394], [3.526, 1.743, 3.211], [0.672, 2.368, 9.447], [7.842, 3.389, 6.021], [3.378, 4.549, 2.084], [9.221, 5.384, 2.021], [6.776, 1.516, 4.428], [8.865, 3.018, 8.575], [6.582, 4.657, 8.17], [4.552, 10.339, 3.591], [3.5, 0.799, 6.115], [7.802, 6.987, 4.966], [1.144, 0.497, 0.562], [9.003, 0.659, 2.857], [0.432, 4.808, 8.77], [7.793, 3.248, 2.427], [5.377, 8.935, 9.054], [9.301, 1.929, 0.394], [5.184, 8.168, 5.198], [7.541, 4.219, 10.724], [4.923, 5.267, 10.319], [10.133, 0.046, 9.289], [9.158, 5.459, 6.983], [9.529, 8.352, 6.197], [3.745, 5.062, 7.606], [0.806, 5.314, 3.32]], "O": [[10.653, 8.277, 8.52], [1.288, 7.347, 6.435], [1.848, 10.655, 4.2], [6.966, 8.569, 1.458], [9.018, 0.556, 5.678], [6.57, 5.959, 1.775], [5.687, 5.634, 5.832], [5.169, 3.034, 6.416], [2.43, 9.336, 1.671], [6.232, 1.03, 6.934], [0.953, 9.951, 6.751], [3.14, 7.104, 9.272], [8.141, 9.192, 9.242], [0.264, 2.919, 6.736], [10.389, 3.02, 2.795], [1.971, 6.762, 1.161], [4.649, 2.798, 0.43], [2.767, 9.502, 9.919], [0.474, 4.281, 0.691], [10.161, 8.601, 0.172], [6.047, 1.242, 2.038], [5.384, 3.585, 3.401], [3.156, 4.175, 4.694], [9.742, 8.616, 3.476]], "Si": [[4.521, 0.677, 2.245], [5.23, 4.626, 7.074], [6.528, 5.232, 9.783], [2.206, 5.818, 2.606], [3.291, 0.548, 4.469], [8.125, 4.197, 7.466], [10.689, 4.556, 2.171], [3.62, 5.503, 9.189], [3.685, 3.436, 3.403], [3.124, 7.848, 1.734], [3.927, 4.233, 0.467], [6.152, 7.347, 0.785], [10.593, 3.318, 8.234], [6.658, 2.293, 5.911], [7.781, 4.729, 1.505], [8.614, 6.963, 6.654], [5.763, 9.455, 4.356], [9.168, 2.158, 2.112], [1.109, 3.929, 10.053], [5.022, 1.535, 10.223], [8.044, 2.656, 10.133], [2.571, 10.476, 0.447], [6.822, 8.152, 8.935], [8.693, 8.467, 4.674], [9.812, 9.266, 9.565], [8.154, 0.45, 4.317], [10.739, 1.162, 10.414], [4.055, 8.397, 9.852], [0.264, 8.501, 6.909], [6.325, 7.169, 5.921], [6.486, 2.444, 3.064], [4.609, 1.445, 7.204]]}}, "structure_relaxed_by_dft": {"cubic_cell_side_angstrom": 10.814, "positions_angstrom": {"Ca": [[8.953, 7.572, 1.726], [0.347, 1.02, 5.546], [0.826, 6.802, 9.966], [2.737, 8.516, 5.185], [1.992, 0.424, 8.337], [8.216, 0.483, 7.903], [5.065, 5.905, 3.638], [0.325, 10.109, 2.461], [9.111, 4.727, 4.613], [7.532, 10.672, 0.721], [1.662, 4.982, 6.349]], "N": [[3.15, 7.128, 3.274], [6.758, 1.497, 10.008], [2.665, 4.474, 10.19], [4.161, 0.327, 0.605], [7.119, 7.49, 7.367], [4.125, 1.469, 8.776], [4.473, 7.848, 0.684], [6.975, 6.9, 10.127], [7.429, 9.672, 4.385], [3.514, 1.744, 3.196], [0.673, 2.369, 9.43], [7.83, 3.382, 6.014], [3.373, 4.551, 2.085], [9.216, 5.381, 2.027], [6.773, 1.508, 4.417], [8.859, 3.016, 8.563], [6.573, 4.652, 8.159], [4.549, 10.334, 3.587], [3.488, 0.8, 6.109], [7.808, 6.975, 4.957], [1.143, 0.501, 0.557], [8.991, 0.655, 2.84], [0.437, 4.812, 8.766], [7.788, 3.243, 2.417], [5.352, 8.915, 9.017], [9.293, 1.932, 0.39], [5.181, 8.155, 5.179], [7.54, 4.223, 10.707], [4.919, 5.257, 10.302], [10.114, 0.053, 9.279], [9.167, 5.445, 6.984], [9.532, 8.339, 6.203], [3.737, 5.056, 7.596], [0.805, 5.313, 3.334]], "O": [[10.646, 8.266, 8.533], [1.298, 7.337, 6.443], [1.838, 10.645, 4.194], [6.95, 8.583, 1.467], [9.016, 0.543, 5.668], [6.571, 5.964, 1.774], [5.684, 5.621, 5.815], [5.166, 3.028, 6.411], [2.433, 9.34, 1.674], [6.225, 1.014, 6.921], [0.958, 9.937, 6.754], [3.11, 7.09, 9.27], [8.129, 9.185, 9.216], [0.255, 2.935, 6.714], [10.381, 3.019, 2.809], [1.956, 6.769, 1.168], [4.649, 2.795, 0.437], [2.753, 9.492, 9.901], [0.473, 4.271, 0.698], [10.122, 8.616, 0.195], [6.047, 1.231, 2.033], [5.378, 3.582, 3.394], [3.161, 4.181, 4.695], [9.754, 8.614, 3.49]], "Si": [[4.516, 0.676, 2.235], [5.222, 4.625, 7.062], [6.527, 5.237, 9.771], [2.2, 5.819, 2.611], [3.286, 0.551, 4.459], [8.116, 4.191, 7.456], [10.686, 4.556, 2.177], [3.607, 5.491, 9.18], [3.678, 3.435, 3.398], [3.124, 7.85, 1.741], [3.928, 4.232, 0.469], [6.145, 7.356, 0.781], [10.583, 3.326, 8.223], [6.651, 2.283, 5.897], [7.782, 4.726, 1.501], [8.611, 6.944, 6.646], [5.764, 9.445, 4.342], [9.164, 2.161, 2.107], [1.108, 3.927, 10.048], [5.02, 1.53, 10.216], [8.037, 2.654, 10.117], [2.57, 10.471, 0.439], [6.809, 8.143, 8.913], [8.697, 8.463, 4.686], [9.792, 9.264, 9.561], [8.149, 0.443, 4.306], [10.731, 1.167, 10.402], [4.037, 8.38, 9.834], [0.266, 8.487, 6.92], [6.323, 7.16, 5.904], [6.483, 2.441, 3.057], [4.602, 1.44, 7.197]]}}, "run_times": ["melt and quench on the learned potential PET-MAD-S 1.6 (with VASP's single points, to correct its pressure), 6 runs (96 to 101 atoms): 4,190 to 4,656 s each on 4 vCPUs (AMD EPYC, Intel Xeon).", "r²SCAN+rVV10 relaxation in VASP, 6 runs (96 to 101 atoms): 222 to 1,062 s each on 16 vCPUs (AMD EPYC).", "r²SCAN response to a field in VASP, 4 runs (96 to 101 atoms): 969 to 1,573 s each on 16 vCPUs (AMD EPYC, Intel Xeon).", "r²SCAN+rVV10 force constants in VASP, 4 runs (96 to 101 atoms): 539 to 729 s each on 16 vCPUs (AMD EPYC, Intel Xeon).", "r²SCAN+rVV10 elastic constants in VASP, 6 runs (96 to 101 atoms): 534 to 956 s each on 16 vCPUs (AMD EPYC, Intel Xeon).", "HSE06 levels in VASP, 4 runs (96 to 101 atoms): 89 to 185 s each on 16 vCPUs (AMD EPYC, Intel Xeon).", "r²SCAN optical spectrum in VASP, 4 runs (96 to 101 atoms): 586 to 674 s each on 16 vCPUs (AMD EPYC, Intel Xeon)."]}